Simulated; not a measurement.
{"material": "amorphous Si₇₆La₂₄ oxide", "nominal_atomic_percent": {"La": 8.33, "O": 65.28, "Si": 26.39}, "how_its_cells_were_made": "The learned potential PET-MAD-S 1.6 cooled 6 melts of about 98 atoms (starting temperature 3300 to 4400 K) at 73 to 96 K/ps, with its pressure corrected to DFT's, to 45% of their starting temperature, and then to 300 K in a few ps. VASP, in r²SCAN+rVV10 without spin, then relaxed each glass's atoms and volume at 0 K. Springs kept the hot anions from pairing. So fast a quench leaves more disorder than a real glass has, and the composition may really crystallise or unmix.", "cell": "Number 5 of 6. One cell's values scatter about the glass's.", "atoms_in_the_cell": {"La": 8, "O": 64, "Si": 26}, "structure": {"method": "A learned potential's quench, last relaxed in r²SCAN+rVV10 by our DFT code.", "cubic_cell_side_angstrom": 11.325, "positions_angstrom": {"La": [[7.76, 9.13, 2.23], [8.31, 5.58, 4.02], [4.04, 2.08, 3.58], [3.57, 2.64, 9.86], [2.9, 7.65, 7.49], [1.17, 3.9, 5.77], [7.76, 1.52, 1.2], [2.71, 6.02, 3.22]], "O": [[7.18, 5.94, 10.23], [10.94, 1.59, 10.96], [0.72, 11.1, 1.08], [5.48, 0.66, 5.89], [6.62, 5.19, 5.5], [10.64, 4.28, 4.07], [10.9, 5.18, 7.68], [2.53, 7.84, 0.44], [9.78, 1.72, 4.4], [10.31, 2.83, 8.81], [9.3, 10.76, 1.0], [2.72, 0.5, 4.83], [1.93, 3.17, 3.44], [7.54, 2.15, 5.88], [7.47, 7.63, 0.78], [6.54, 10.26, 9.91], [5.83, 2.58, 2.01], [1.94, 2.04, 0.94], [2.07, 5.81, 5.44], [2.06, 9.41, 8.78], [4.17, 4.42, 2.45], [2.82, 3.45, 7.59], [4.77, 0.77, 10.7], [3.82, 7.42, 9.42], [4.58, 5.34, 7.2], [8.35, 4.57, 8.32], [11.22, 8.87, 0.22], [5.7, 9.67, 4.63], [1.7, 4.02, 10.15], [0.56, 6.4, 10.9], [9.37, 6.52, 5.95], [4.99, 6.9, 0.33], [6.78, 6.66, 7.78], [10.72, 9.55, 2.71], [0.12, 7.92, 4.57], [5.38, 2.84, 7.43], [9.57, 0.77, 6.84], [11.16, 10.84, 8.54], [8.65, 10.21, 8.4], [6.57, 5.15, 1.39], [6.33, 9.86, 7.24], [1.17, 4.56, 1.36], [9.24, 6.98, 8.62], [4.81, 3.87, 11.21], [6.91, 0.88, 8.14], [9.78, 3.33, 6.39], [8.56, 3.29, 2.73], [5.17, 7.45, 5.92], [1.48, 9.59, 5.93], [8.48, 2.49, 10.72], [4.42, 9.45, 11.17], [10.18, 9.7, 6.27], [1.8, 0.53, 10.04], [10.5, 4.21, 11.02], [6.34, 10.81, 1.15], [9.43, 7.33, 2.9], [0.17, 7.66, 7.17], [6.74, 7.51, 3.7], [3.97, 3.52, 5.26], [3.84, 10.0, 6.47], [11.04, 2.42, 2.21], [0.7, 7.3, 2.12], [2.05, 0.37, 7.43], [4.04, 7.8, 3.58]], "Si": [[1.46, 10.86, 8.73], [10.86, 7.97, 3.08], [1.19, 3.07, 2.02], [6.55, 6.42, 0.33], [7.87, 6.08, 8.8], [10.01, 3.0, 3.34], [7.09, 10.61, 8.48], [1.01, 0.98, 0.07], [2.49, 10.89, 6.07], [4.17, 3.81, 6.81], [0.7, 4.79, 11.08], [5.33, 4.03, 1.39], [5.37, 10.36, 6.05], [9.77, 4.0, 7.87], [5.45, 10.71, 11.09], [10.0, 2.79, 10.41], [0.11, 8.75, 5.94], [6.34, 1.68, 6.87], [3.95, 7.93, 10.93], [10.18, 6.64, 7.3], [0.93, 7.65, 0.5], [9.14, 1.93, 5.86], [5.39, 8.03, 4.37], [5.89, 6.1, 6.56], [9.92, 10.69, 7.55], [10.75, 10.13, 1.18]]}}, "density": {"method": "The volume that VASP's r²SCAN+rVV10 gave after the learned potential's quench.", "known_error": "It was 4% from the measured density (root mean square) in 45 oxide glasses and dense films.", "g_per_cm3": 3.28}, "thermal_conductivity": {"method": "Calculated by the harmonic theory of Allen and Feldman, in r²SCAN+rVV10 without spin, by our plane-wave PAW DFT code. That relaxed the cell's atoms again at its volume, to 0.003 eV/Å, and found its force constants by perturbation theory, at 500 eV and Γ. They were interpolated to 4×4×4 wavevectors, with the long-ranged forces of the Born charges. A mode's diffusivity sums its couplings to the others by the heat flux, and we gave that sum's delta function a Gaussian's standard deviation of 1.4 meV, which is four spacings of the lower half of the modes. The modes have Bose–Einstein statistics, and the structure is frozen at every temperature. Anharmonicity, the long free paths of sound waves, any electrons' heat and a film's interfaces are left out.", "known_error": "It usually reads low, and it failed its check on films. For about 55 bulk oxide glasses at room temperature, it gave a median 0.8 of the measured value, and 0.65 to 1.1 for eight in ten. About a quarter of those were measured as diffusivities, which we multiplied by our own heat capacities. For 19 oxide and nitride films the median was 0.8 too, but that range was 0.5 to 1.6, and it predicted the changes between one laboratory's films no better than assuming none. In–Zn and In–Ga–Zn oxides read 0.45 to 0.75, and no oxide of Hf or Zr could be checked. Other temperatures are nearly unchecked, and the cold values can be much lower still, as Si₃N₄'s was at 100 K.", "at_300_k_w_per_m_k": 0.696, "along_x_y_and_z_at_300_k_w_per_m_k": [0.756, 0.721, 0.611], "by_temperature_w_per_m_k": {"100 K": 0.376, "150 K": 0.498, "200 K": 0.584, "250 K": 0.647, "300 K": 0.696, "400 K": 0.765, "500 K": 0.809, "600 K": 0.838}}, "dielectric_response": {"method": "Perturbation theory in r²SCAN+rVV10 by our DFT code, on a shifted 2×2×2 mesh, with the ions' part from the harmonic modes at Γ. One soft mode can dominate that part in a cell.", "known_error": "These weren't themselves checked against measurements. In 356 oxide cells both constants were a median 2% above those of a method in VASP, whose static constant erred by about 25% against measured oxides. That one was 1.6 to 1.8 times too high for five of nine films with much La or Zr, and only 0.4 to 0.6 of the four highest measured constants, those of Nb₂O₅, SrTa₂O₆, LaLuO₃ and a bismuth borate.", "electronic_dielectric_constant": 2.61, "static_dielectric_constant": 7.52, "mean_born_charges_e": {"La": 3.84, "O": -1.79, "Si": 3.23}}, "run_times": ["r²SCAN+rVV10 relaxation, perturbation theory with a field and Allen–Feldman sums in our DFT code (98 atoms): 426 s on 16 vCPUs (AMD EPYC)."]}